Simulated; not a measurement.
{"formula": "Sc5Ir4Ga", "space_group": "P4/mmm", "property": "relaxed structure and formation energy", "method": {"name": "r²SCAN", "program": "our DFT code", "known_error": "On alloys and other crystals with few anions or none in our tests, it missed measured formation enthalpies by 0.05 eV per atom and volumes by 1.5% on average. Its competing phases and elements may have used any of our builds. Put on one zero, their energies agreed within 0.13 meV per atom in nine of ten, but about one magnetic run in fifty ended in another state."}, "notes": ["A learned potential took the relaxation's first steps, and DFT finished it. No distortion of lower symmetry was looked for, except any that an order of spins or orbitals brings, so the crystal may be unstable against one.", "The values with spin–orbit coupling rest on a further run, with no atom moved. All the others leave it out. In our tests on six compounds, our DFT code and VASP differed by 0.01 eV per atom on average in the coupling's effect on the formation energy.", "The hull is built from a list of measured and predicted phases of these elements, in the same method. Most of those were relaxed by a learned potential and then loosely by DFT, which in a few left the potential's cell as it was.", "In our tests the cohesive energies of 22 transition metals missed by 0.4 eV per atom on average, and a compound carries its elements' errors in proportion.", "The states at the Fermi level are averaged over about 0.1 eV.", "A label such as Sc1 counts that element's sites, in the structure's order.", "The formation energy is relative to hcp Sc (ferromagnetic in r²SCAN, unlike the real metal; the moments lower that metal by about 40 meV per Sc atom), fcc Ir and α-Ga.", "Our list of phases has no other structure of this formula, so none was compared."], "structure": {"cell": {"a": 3.221, "c": 16.361}, "sites": [["Sc", "1a", 0, 0, 0], ["Sc", "2g", 0, 0, 0.1966], ["Sc", "2g", 0, 0, 0.3927], ["Ir", "2h", 0.5, 0.5, 0.0986], ["Ir", "2h", 0.5, 0.5, 0.2972], ["Ga", "1d", 0.5, 0.5, 0.5]], "relaxed_in": "r²SCAN", "before_relaxation": {"source": "a calculated one from the Alexandria database", "space_group": "P4/mmm", "cell": {"a": 3.258, "c": 16.294}, "sites": [["Sc", "1a", 0, 0, 0], ["Sc", "2g", 0, 0, 0.1968], ["Sc", "2g", 0, 0, 0.3921], ["Ir", "2h", 0.5, 0.5, 0.0986], ["Ir", "2h", 0.5, 0.5, 0.2976], ["Ga", "1d", 0.5, 0.5, 0.5]]}}, "values": {"formation_energy_eV_per_atom": -1.031, "energy_above_hull_meV_per_atom": 3, "cohesive_energy_eV_per_atom": 6.18, "band_gap_eV": 0.0, "states_at_fermi_level_per_eV_per_atom": 0.31, "unenhanced_sommerfeld_coefficient_mJ_per_K2_per_mol_of_atoms": 0.72, "density_g_per_cm3": 10.4, "volume_Å3_per_atom": 16.97, "magnetic_order": "none", "formation_energy_with_spin_orbit_eV_per_atom": -1.017, "band_gap_with_spin_orbit_eV": 0.0, "states_at_fermi_level_with_spin_orbit_per_eV_per_atom": 0.31, "dimensions_of_bonding": 3, "is_polar": false, "nearest_neighbours_Å": {"Sc–Ir": 2.76, "Sc–Ga": 2.88}, "neighbours": {"Sc1": "8 Ir at 2.79 Å and 6 Sc at 3.22 Å", "Sc2": "8 Ir (4 at 2.78 and 4 at 2.81 Å) and 6 Sc (1 at 3.21 and 5 at 3.22 Å)", "Sc3": "4 Ir at 2.76 Å, 4 Ga at 2.88 Å and 6 Sc (1 at 3.21, 4 at 3.22 and 1 at 3.51 Å)", "Ir1": "8 Sc (4 at 2.78 and 4 at 2.79 Å) and 6 Ir (4 at 3.22, 1 at 3.23 and 1 at 3.25 Å)", "Ir2": "8 Sc (4 at 2.76 and 4 at 2.81 Å), 5 Ir (4 at 3.22 and 1 at 3.25 Å) and 1 Ga at 3.32 Å", "Ga": "8 Sc at 2.88 Å, 4 Ga at 3.22 Å and 2 Ir at 3.32 Å"}, "lowest_mixture_of_other_formulas": [{"formula": "ScIr", "space_group": "Pm-3m", "share_of_atoms": 0.8, "formation_energy_eV_per_atom": -1.122, "structure_is_from": "the Materials Project"}, {"formula": "ScGa", "space_group": "Cmcm", "share_of_atoms": 0.2, "formation_energy_eV_per_atom": -0.683, "structure_is_from": "the Materials Project"}], "energy_above_that_mixture_meV_per_atom": 3}, "notes_on_the_results": {"notes": ["The relaxed crystal is itself among the listed phases, one from Alexandria.", "No lower state came from starting with parallel spins."]}, "run_times": {"relaxation_and_ground_state": ["The learned potential PET-MAD, first guess at the structure, which DFT may not use (10 atoms): 15 s on 4 vCPUs (AMD EPYC).", "Our DFT code, r²SCAN single point, 5 runs (10 atoms): from 10 s to 26 s (both of those: 256 k-points, spin-polarised, light settings) on 4 vCPUs (AMD EPYC), summing to 82 s.", "Our DFT code, r²SCAN relaxation (10 atoms, 256 k-points, 4 steps): 6 s on 16 vCPUs (AMD EPYC).", "Our DFT code, r²SCAN single point with band energies (10 atoms, 288 k-points, bands at 145 k-points): 8 s on 16 vCPUs (AMD EPYC).", "Our DFT code, r²SCAN single point with density of states (10 atoms, 100 k-points, 800-point k-mesh for the density of states): 9 s on 4 vCPUs (AMD EPYC).", "Our DFT code, r²SCAN+SOC single point with density of states (10 atoms, 100 k-points, 800-point k-mesh for the density of states): 19 s on 16 vCPUs (AMD EPYC).", "Together these used 16 vCPU-minutes."]}}